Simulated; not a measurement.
{"formula": "ScTi2Ru", "space_group": "Immm", "property": "optical response and colour of a metal", "method": {"name": "r²SCAN", "program": "dft", "known_error": "In our tests on 21 metals, its reflectance near 633 nm missed the measured one by 4 percentage points in the median, but by 19 to 28 in copper, TiN and AuAl₂, and in an earlier test by 38 in VN."}, "notes": ["The spectrum is that of independent particles, without local fields or spin–orbit coupling. The free electrons' damping isn't calculated, but taken as 0.1 eV. The transitions between bands are smeared by 0.1 eV, and their lifetimes, which would smooth peaks and dips, are left out.", "A reflectance is a flat surface's at normal incidence, and the colour is that of its mirror reflection in daylight. They and ε are means over polarisations. The film is free-standing and has that mean ε, and the sunlight is AM1.5G. The sphere is far smaller than the wavelength, and a value for a range is a mean over photon energy. The dip is the lowest clear local minimum from 390 to 750 nm, and its place is only rough.", "The lowest plasmon is taken as the first energy at which ε₁ rises through zero with an ε₂ under 2, or under 5 if that zero is sharp. The strongest peak of energy loss can lie far higher. Over 8 eV ε₁ often grazes zero, so the plasmon can be many eV wide, and another zero could have counted. Its energy hasn't been tested against measurement."], "values": {"unscreened_plasma_energy_of_free_electrons_eV": 3.52, "least_unscreened_plasma_energy_over_polarisations_eV": 3.18, "polarisation_of_plasmon_and_onset": "along a", "lowest_plasmon_eV": 9.2, "interband_onset_eV": null, "reflectance_percent": {"450 nm": 50, "550 nm": 58, "633 nm": 58, "650 nm": 58}, "permittivity_at_633_nm": {"ε1": 5.4, "ε2": 30}, "dip_in_reflectance": {"wavelength_nm": 420, "reflectance_percent": 48}, "interband_ε2": {"0.5 eV": 47, "0.75 eV": 32, "1 eV": 29, "1.25 eV": 21, "1.5 eV": 25, "2 eV": 29, "3 eV": 16, "5 eV": 11}, "colour_CIELAB": {"L*": 81, "a*": -4, "b*": 6, "C*": 7}, "sunlight_absorbed_by_an_opaque_piece_percent": 44, "daylight_through_a_10_nm_film_percent": 16, "width_of_hyperbolic_range_eV": 0.0, "absorption_of_a_small_sphere_in_water_um2_per_um3": {"400 to 700 nm": 12, "700 to 1350 nm": 4.1}, "mean_interband_ε2_from_800_to_2500_nm": 29}, "structure": {"cell": {"a": 3.153, "b": 4.652, "c": 9.393}, "sites": [["Sc", "2a", 0, 0, 0], ["Ti", "4j", 0.5, 0, 0.2852], ["Ru", "2c", 0.5, 0.5, 0]], "relaxed_in": "r²SCAN", "starting_structure": "a calculated one from the Alexandria database"}, "ground_state": {"method": "r²SCAN", "program": "dft", "energy_above_hull_meV_per_atom": 37, "magnetic_order": "none"}, "notes_on_the_results": {"notes": ["The free electrons' plasma energy is 3.52 eV (3.9 along a, 3.2 along b and 3.4 along c). The plasmon is given for light polarised along a, where the crystal conducts best. That polarisation's ε₁ first rises through zero at 0.75 eV, but with an ε₂ of 22 that is too damped to count as a plasmon. The lowest zero that is sharp, or has little loss, is the plasmon at 9.20 eV.", "Up to 8 eV, the mean ε₂ of the transitions between bands has a local peak of 31 at 1.8 eV. For light polarised along a, the ε₂ of the transitions between bands is already over 1 at 0.3 eV, the lowest energy that is looked at, so no onset is given. A clear window, in which it stays under 1 just above the plasmon, is looked for only where the plasmon lies under 5 eV.", "At 633 nm, depending on the polarisation, it reflects 61% along a, 55% along b and 57% along c, a contrast of 7 points by the unrounded values.", "The absorption of a small sphere of it in water has no strong, clear peak between 0.5 and 5 eV, but rises to 50 μm² per μm³ by 5 eV. The sphere's plasmon needs ε₁ near −3.5 and a small ε₂.", "From 3.18 eV to 3.98 eV, ε₁ is negative for one polarisation and positive for another, and that is the widest of several such stretches. But to count as hyperbolic it has to be larger in size than ε₂ in both, and no such range is 0.05 eV wide. Within that stretch it comes nearest at 3.84 eV, where ε is −3.8 + 18i along a, 2.4 + 16i along b and −0.66 + 16i along c."]}, "run_times": {"this_property": ["r²SCAN single point with independent-particle optics (4 atoms, 960 k-points, 480-point k-mesh for the optics, 68 bands, k·p interpolation between the k-points): 50 s on 4 vCPUs (AMD EPYC)."]}}